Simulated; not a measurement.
{"formula": "MnTiO3", "space_group": "R-3", "property": "the electronic and static permittivities, Born charges and optical vibrations at Γ", "method": {"name": "the dielectric response, starting from the crystal as relaxed in r²SCAN+U (U = 1.7 eV on Mn and 1.4 eV on Ti)", "program": "our DFT code", "run_in": "r²SCAN+U, with HSE06's ε∞", "as_run": ["Our DFT code calculated the vibrations at Γ and the Born charges in r²SCAN+U, from the forces and the Berry phases with atoms moved, for the relaxed crystal, in its magnetic order. Perturbation theory here doesn't take that functional with spin, so the electronic permittivity is HSE06's, on the same structure. In our tests HSE06's electronic permittivity was 5% below the measured one in MnO, and 7 to 25% below PBEsol+U's in four oxides."], "by_quantity": ["birefringence: HSE06, on the structure from r²SCAN+U, of the electrons alone, at long wavelengths; in size", "electronic permittivity: HSE06, on the structure from r²SCAN+U", "refractive index: HSE06, on the structure from r²SCAN+U, of the electrons alone, at long wavelengths"], "in_general": "Perturbation theory gives the electronic permittivity and, except in most magnets, the Born charges. Where it can't take the ground state's functional, another stands in. Harmonic vibrations give the ions' part. Against measurements, r²SCAN's electronic permittivity was typically 5% off (HSE06's 2%), at worst 31% high or 66% low, and the top frequency 3%. Across 120 crystals, r²SCAN's static permittivity was typically 4% off below 20, and 21% above. Our DFT code gives the electrons' response and force constants. A repeat uses VASP. Our own scripts take slopes where runs give only forces or Berry phases, impose symmetry and sum rules, find the modes, and apply Gonze and Lee's formulas."}, "notes": ["Our DFT code calculated the vibrations at Γ and the Born charges in r²SCAN+U, from the forces and the Berry phases with atoms moved, for the relaxed crystal, in its magnetic order. Perturbation theory here doesn't take that functional with spin, so the electronic permittivity is HSE06's, on the same structure. In our tests HSE06's electronic permittivity was 5% below the measured one in MnO, and 7 to 25% below PBEsol+U's in four oxides."], "structure": {"cell": {"a": 5.143, "c": 14.29}, "sites": [["Mn", "6c", 0, 0, 0.1408], ["Ti", "6c", 0, 0, 0.3525], ["O", "18f", 0.015, 0.3775, 0.9227]], "relaxed_in": "r²SCAN+U (U = 1.7 eV on Mn and 1.4 eV on Ti)", "starting_structure": "a measured one from the Crystallography Open Database"}, "values": {"electronic_permittivity": "5.04 (in HSE06, on the structure from r²SCAN+U)", "static_permittivity": 21.2, "refractive_index": "2.246 (in HSE06, on the structure from r²SCAN+U)", "birefringence": "0.173 (in HSE06, on the structure from r²SCAN+U)", "lowest_optical_vibration_at_Γ_in_cm⁻¹": "164 (in r²SCAN+U)", "highest_vibration_at_Γ_without_the_longitudinal_shift_in_cm⁻¹": "676 (in r²SCAN+U)", "highest_vibration_at_Γ_with_the_longitudinal_shift_in_cm⁻¹": 763}, "notes_on_the_results": {"notes": ["Electronic permittivity ε∞, with the ions held: 5.30 in the plane of a and b and 4.53 along c, with a mean of 5.04. Well below the gap and above the vibrations, the mean gives a refractive index of 2.246, and the birefringence is 0.173, with the lower index for a field along c.", "Born charges in e, as means over directions: Mn +2.63, Ti +4.99 (principal values +3.53, +5.72 and +5.72), O −2.54 (principal values −3.75, −2.47 and −1.40).", "Static permittivity, with the ions free and the cell held: 23.7 in the plane of a and b and 16.1 along c, with a mean of 21.2. Of the 16.1 that the ions add to the mean, 6.63 comes from the vibration at 289 cm⁻¹ (kinetic energy 72% O and 24% Ti), 2.86 from that at 220 cm⁻¹ (54% Mn and 42% O) and 2.27 from that at 408 cm⁻¹ (91% O). The lowest vibration that adds 0.1 or more is at 210 cm⁻¹ (59% Mn, 24% Ti and 17% O), and adds 1.64. The polar vibrations' mean frequency, weighted by what each adds and taken over inverse squares, is 284 cm⁻¹.", "Optical vibrations at Γ, without the longitudinal shift, run from 164 to 676 cm⁻¹, and number 27. The lowest one's kinetic energy is 88% Mn and 11% Ti, and the highest one's 95% O. With the field that a long polar wave brings, the highest frequency in any direction is 763 cm⁻¹, and that vibration's kinetic energy is 68% O and 29% Ti.", "For comparison, the crystal was relaxed again and calculated wholly in PBEsol, with a U of 3.9 eV on Mn. Its volume there is 0.7% smaller. That gives a mean electronic permittivity of 5.94 and a static one of 23.2, with the lowest vibration at 160 cm⁻¹."]}, "run_times": {"this_calculation": ["Our DFT code, r²SCAN+U finite-difference Γ-point phonons with their ground state (10 atoms, 162 k-points, spin-polarised): 2.8 min on 16 vCPUs (AMD EPYC).", "Our DFT code, r²SCAN+U single point with Berry-phase polarisation (10 atoms, 6×6×6 k-mesh, spin-polarised): 50 s on 4 vCPUs (Intel Xeon).", "Our DFT code, r²SCAN+U single point with Berry-phase polarisation, 10 runs (10 atoms, 6×6×6 k-mesh, spin-polarised): 30 to 56 s each on 16 vCPUs, summing to 7.1 min.", "Our DFT code, HSE06 single point (10 atoms, 50 k-points, spin-polarised): 32 s on 16 vCPUs (AMD EPYC).", "Our DFT code, HSE06 DFPT permittivity and Born charges with their ground state (10 atoms, 50 k-points, spin-polarised): 4.6 min on 16 vCPUs (Intel Xeon).", "Our DFT code, PBEsol+U single point, 2 runs (10 atoms, spin-polarised): 16 s (98 k-points) and 19 s (432 k-points) on 4 vCPUs.", "Our DFT code, PBEsol+U relaxation (10 atoms, 98 k-points, spin-polarised, 6 steps): 22 s on 4 vCPUs (AMD EPYC).", "Our DFT code, PBEsol+U single point with band energies (10 atoms, 432 k-points, bands at 92 k-points, spin-polarised): 9 s on 16 vCPUs (AMD EPYC).", "Our DFT code, PBEsol+U single point with band energies, 2 runs (10 atoms, 432 k-points, spin-polarised): 20 s (bands at 37 k-points) and 25 s (bands at 52 k-points) on 4 vCPUs (AMD EPYC).", "Our DFT code, PBEsol+U DFPT Γ-point phonons, permittivity and Born charges with their ground state (10 atoms, 162 k-points, spin-polarised): 2.2 min on 16 vCPUs (AMD EPYC).", "Together these used 4.8 vCPU-hours."]}}